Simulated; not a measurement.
{"formula": "Rh5Ge3", "space_group": "Pbam", "property": "Raman spectrum", "method": {"name": "harmonic modes at Γ, from force constants by perturbation theory in r²SCAN", "program": "The DFT code, with our own scripts for the modes and their symmetries", "known_error": "In our tests on 8 metals, half of 23 measured Raman lines were met within 2.1%, but three were 13 to 15% off."}, "notes": ["Only a few kinds of bond are examined in naming a mode's motion, so it may also stretch others.", "The lines' areas aren't calculated.", "The k-points can move a metal's low modes far: in our tests a denser mesh raised one by half in one metal, and made a large imaginary one real in another.", "Wavevectors q are in the reciprocal axes of the conventional cell."], "caution": "Some of these results are doubtful; see the notes after them.", "structure": {"cell": {"a": 5.482, "b": 10.497, "c": 3.943}, "sites": [["Rh", "2a", 0, 0, 0], ["Rh", "4g", 0.1596, 0.2856, 0], ["Rh", "4h", 0.1637, 0.6085, 0.5], ["Ge", "2c", 0, 0.5, 0], ["Ge", "4h", 0.0917, 0.8444, 0.5]], "relaxed_in": "r²SCAN", "starting_structure": "a calculated one from the Materials Project"}, "values": {"lines_allowed_by_symmetry": 18, "strongest_line_cm-1": null, "strongest_line_percent_of_area": null, "strongest_line_efficiency_1e-9_per_cm_per_sr": null, "total_efficiency_1e-9_per_cm_per_sr": null, "lines": [{"frequency_cm-1": 70, "symmetry": "Ag", "kinetic_energy_and_motion": "Rh 71%, Ge 29%"}, {"frequency_cm-1": 84, "symmetry": "B2g", "kinetic_energy_and_motion": "Rh 71%, Ge 29%"}, {"frequency_cm-1": 100, "symmetry": "B1g", "kinetic_energy_and_motion": "Rh 62%, Ge 38%"}, {"frequency_cm-1": 119, "symmetry": "B3g", "kinetic_energy_and_motion": "Rh 73%, Ge 27%"}, {"frequency_cm-1": 125, "symmetry": "Ag", "kinetic_energy_and_motion": "Ge 75%, Rh 25%"}, {"frequency_cm-1": 148, "symmetry": "B1g", "kinetic_energy_and_motion": "Rh 79%, Ge 21%"}, {"frequency_cm-1": 150, "symmetry": "Ag", "kinetic_energy_and_motion": "Rh 95%"}, {"frequency_cm-1": 169, "symmetry": "Ag", "kinetic_energy_and_motion": "Rh 96%"}, {"frequency_cm-1": 170, "symmetry": "B3g", "kinetic_energy_and_motion": "Rh 99%"}, {"frequency_cm-1": 175, "symmetry": "B1g", "kinetic_energy_and_motion": "Rh 79%, Ge 21%"}, {"frequency_cm-1": 179, "symmetry": "B2g", "kinetic_energy_and_motion": "Rh 73%, Ge 27%"}, {"frequency_cm-1": 183, "symmetry": "B1g", "kinetic_energy_and_motion": "Rh 65%, Ge 35%"}, {"frequency_cm-1": 206, "symmetry": "B1g", "kinetic_energy_and_motion": "Rh 81%, Ge 19%"}, {"frequency_cm-1": 214, "symmetry": "Ag", "kinetic_energy_and_motion": "Rh 69%, Ge 31%"}, {"frequency_cm-1": 219, "symmetry": "B3g", "kinetic_energy_and_motion": "Ge 72%, Rh 28%; stretches Rh–Ge"}, {"frequency_cm-1": 227, "symmetry": "B2g", "kinetic_energy_and_motion": "Rh 55%, Ge 45%; stretches Rh–Ge"}, {"frequency_cm-1": 253, "symmetry": "Ag", "kinetic_energy_and_motion": "Ge 57%, Rh 43%; stretches Rh–Ge"}, {"frequency_cm-1": 265, "symmetry": "B1g", "kinetic_energy_and_motion": "Ge 66%, Rh 34%; stretches Rh–Ge"}], "optical_modes_by_where_symmetry_allows_them": {"Raman": "6Ag + 6B1g + 3B2g + 3B3g", "infrared": "4B1u + 9B2u + 9B3u", "neither Raman nor infrared": "5Au"}}, "ground_state": {"method": "r²SCAN", "program": "dft", "energy_above_hull_meV_per_atom": 25, "magnetic_order": "none"}, "notes_on_the_results": {"notes": ["In r²SCAN the crystal has no gap, so any laser would be in resonance.", "Its harmonic spectrum, by frozen waves, has a mode of 32i cm⁻¹ at q = (0, 0, 1/4), so the crystal may distort at 0 K, and all of this is for the undistorted structure."]}, "run_times": {"this_property": ["r²SCAN DFPT Γ-point phonons with their ground state (16 atoms, 400 k-points): 48 min on 16 vCPUs (AMD EPYC)."]}}